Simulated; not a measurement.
{"material": "amorphous Ge₅Te₈₈Se₇", "nominal_atomic_percent": {"Ge": 5.0, "Se": 7.0, "Te": 88.0}, "how_its_cells_were_made": "A learned potential (a NEP) cooled 6 melts of about 100 atoms (starting temperature 1200 K) at 0.7 K/ps, under 0.3 GPa, and another, PET-MAD, annealed them. VASP, in r²SCAN+rVV10 without spin, then relaxed each glass's atoms and volume at 0 K. The melts were cooled under a load, which was chosen to bring six trial glasses near their measured densities. So fast a quench leaves more disorder than a real glass has, and the composition may really crystallise or unmix.", "cell": "Number 6 of 6. One cell's values scatter about the glass's.", "atoms_in_the_cell": {"Ge": 5, "Se": 7, "Te": 88}, "structure": {"method": "A learned potential's quench, last relaxed in r²SCAN+rVV10 by our DFT code.", "cubic_cell_side_angstrom": 15.266, "positions_angstrom": {"Ge": [[8.74, 4.9, 12.11], [14.14, 13.43, 4.03], [14.46, 15.02, 11.89], [5.53, 15.16, 2.33], [12.21, 4.96, 12.44]], "Se": [[12.57, 5.77, 2.44], [15.1, 0.11, 4.87], [10.63, 5.67, 10.87], [5.61, 0.27, 4.69], [12.49, 2.31, 9.67], [11.93, 6.15, 14.52], [13.09, 11.92, 7.58]], "Te": [[12.44, 15.01, 10.13], [9.96, 9.52, 1.23], [9.65, 6.31, 7.49], [8.69, 6.1, 14.45], [14.05, 12.91, 13.31], [7.03, 8.27, 10.77], [10.38, 12.4, 7.22], [9.71, 9.2, 7.55], [3.36, 9.37, 11.3], [3.84, 3.17, 9.12], [4.7, 7.4, 13.42], [13.46, 8.86, 10.59], [3.61, 8.09, 0.94], [4.11, 12.18, 9.4], [15.01, 7.01, 3.08], [9.2, 9.38, 4.38], [1.03, 12.13, 9.72], [7.44, 3.08, 6.38], [1.44, 14.93, 10.49], [11.51, 12.94, 4.42], [2.6, 4.91, 1.39], [9.6, 9.08, 10.39], [10.38, 2.7, 0.89], [11.39, 5.89, 4.81], [5.14, 6.95, 7.86], [0.5, 2.5, 7.13], [2.3, 8.55, 3.56], [10.55, 14.2, 14.1], [13.2, 5.67, 7.63], [9.67, 3.01, 7.99], [1.01, 2.87, 2.55], [5.5, 2.19, 1.08], [6.75, 5.45, 10.49], [4.08, 10.7, 6.89], [5.8, 2.39, 10.89], [12.38, 9.99, 4.66], [3.35, 13.77, 1.81], [3.97, 1.36, 14.2], [7.57, 12.24, 8.61], [6.4, 9.04, 4.24], [10.64, 0.51, 4.53], [14.37, 13.55, 1.45], [10.92, 10.3, 13.97], [12.13, 0.19, 1.45], [2.9, 12.46, 5.2], [14.46, 6.04, 11.65], [14.83, 1.96, 13.26], [2.12, 7.4, 9.75], [9.73, 13.55, 11.44], [1.78, 0.28, 0.26], [1.29, 8.94, 7.53], [12.96, 8.45, 13.91], [13.73, 8.5, 7.83], [7.85, 12.88, 5.83], [12.65, 2.6, 7.12], [0.32, 4.76, 4.57], [4.55, 4.17, 4.31], [0.2, 11.33, 5.05], [8.26, 0.4, 14.84], [1.09, 5.28, 14.36], [13.03, 3.15, 1.91], [3.48, 1.63, 4.97], [4.5, 11.22, 14.0], [15.24, 4.39, 9.48], [0.76, 10.49, 2.14], [11.86, 2.39, 12.94], [6.84, 10.71, 0.19], [7.66, 11.67, 11.74], [7.22, 6.15, 6.11], [1.06, 9.06, 14.83], [3.08, 5.23, 12.42], [13.25, 11.85, 10.1], [1.22, 10.94, 12.57], [3.19, 5.96, 5.96], [9.03, 5.79, 3.3], [0.5, 15.01, 7.48], [6.81, 15.15, 9.64], [4.35, 14.76, 8.36], [12.69, 9.67, 1.98], [5.71, 11.29, 2.64], [5.52, 13.38, 12.56], [6.07, 5.28, 14.78], [8.83, 2.98, 3.24], [1.8, 2.67, 11.1], [8.98, 2.31, 12.13], [8.75, 0.33, 6.67], [7.93, 14.19, 1.95], [6.09, 6.98, 2.19]]}}, "density": {"method": "The volume that VASP's r²SCAN+rVV10 gave after the learned potential's quench.", "known_error": "It was about 4% under the measured density in 32 chalcogenide glasses and films.", "g_per_cm3": 5.67}, "thermal_conductivity": {"method": "Calculated by the harmonic theory of Allen and Feldman, in r²SCAN+rVV10 without spin, by our plane-wave PAW DFT code. That relaxed the cell's atoms again at its volume, to 0.003 eV/Å, and found its force constants by perturbation theory, at 300 eV and Γ. They were interpolated to 4×4×4 wavevectors. The long-ranged forces of the Born charges are left out in this cell, where the filled and empty levels at that k-point, which may be a defect's, lie within 0.5 eV, and the levels there are smeared by 0.05 eV. A mode's diffusivity sums its couplings to the others by the heat flux, and we gave that sum's delta function a Gaussian's standard deviation of 0.26 meV, which is four spacings of the lower half of the modes. The modes have Bose–Einstein statistics, and the structure is frozen at every temperature. Anharmonicity, the long free paths of sound waves, any electrons' heat and a film's interfaces are left out.", "known_error": "It usually reads low, and it failed its check on changes. For about 35 chalcogenide glasses and films at room temperature, it gave a median of about 0.75 of the measured value, and 0.6 to 1.15 for eight in ten. Most bulk selenides read about 0.7, as did Ge₂Sb₂Te₅, the best-measured film, while one laboratory's films and two Te-rich glasses mostly read high. It followed the changes among bulk Ge–Ga–Se glasses, but among like tellurides it did worse than assuming none. Other temperatures are unchecked, and many such glasses soften or crystallise below 600 K.", "cautions": ["Some of these results are doubtful; see the notes after them."], "at_300_k_w_per_m_k": 0.149, "along_x_y_and_z_at_300_k_w_per_m_k": [0.139, 0.147, 0.161], "by_temperature_w_per_m_k": {"100 K": 0.142, "150 K": 0.146, "200 K": 0.148, "250 K": 0.149, "300 K": 0.149, "400 K": 0.15, "500 K": 0.15, "600 K": 0.15}, "notes_on_the_results": {"cautions": ["In this cell, some interpolated modes away from Γ are imaginary, and are left out."]}}, "run_times": ["r²SCAN+rVV10 relaxation, perturbation theory and Allen–Feldman sums in our DFT code (100 atoms): 4,458 s on 16 vCPUs (AMD EPYC)."]}